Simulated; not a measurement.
{"formula": "Gd2Ge2O7", "space_group": "P1", "property": "electric field gradients and quadrupole couplings", "method": {"name": "r²SCAN", "program": "dft", "known_error": "In our tests on 74 crystals, none a known magnet or with a U, 83 quadrupole couplings lay typically 10% from the measured ones, but small ones can be far off, and in four salts with nearly degenerate d orbitals Fe's Mössbauer splittings were mostly 1.6 to 3 times too large."}, "notes": ["The gradients are for atoms at rest. Vzz is the tensor's principal value of largest size. A coupling is the size of eQVzz/h, for the isotope's tabulated quadrupole moment Q (Stone, IAEA, INDC(NDS)-0833, 2021). A site's number counts its element's sites in the structure's order.", "Spin–orbit coupling is left out, which can move the gradients at and beside Gd. In our tests it moved some heavy elements' by next to nothing, and Bi's in Bi₂Se₃ by over half.", "The gradient at Gd1, Gd2, Gd3 and Gd4 is less sure than the known error says: in our tests on three metals, Gd's was 0.4 to 1.6 times the measured one.", "The gradients are those of the magnetic state, whose order, uneven filling of the orbitals or slight distortion can give a site a gradient or an asymmetry that the structure's symmetry forbids. Where it makes a site's atoms differ, the largest is given. An NQR line leaves out the hyperfine field of that order, which would split it.", "The remaining notes are on the crystal's structure and ground state.", "A crystal with this formula and space group has been made, but this one began from another, predicted structure, and needn't have the same arrangement of atoms.", "The gap in r²SCAN is typically 20 to 30% too narrow, by our tests.", "r²SCAN can choose the wrong magnetic order, or give one to a crystal that really has none."], "caution": "Some of these results are doubtful; see the notes after them.", "values": {"sites": {"Gd1": {"Vzz_1e21_V_per_m2": -19.4, "asymmetry": 0.92, "isotope": "155Gd", "quadrupole_coupling_size_MHz": 597, "highest_NQR_line_MHz": 338}, "Gd2": {"Vzz_1e21_V_per_m2": -17.6, "asymmetry": 0.48, "isotope": "155Gd", "quadrupole_coupling_size_MHz": 539, "highest_NQR_line_MHz": 280}, "Gd3": {"Vzz_1e21_V_per_m2": 23.0, "asymmetry": 0.84, "isotope": "155Gd", "quadrupole_coupling_size_MHz": 707, "highest_NQR_line_MHz": 393}, "Gd4": {"Vzz_1e21_V_per_m2": -17.1, "asymmetry": 0.81, "isotope": "155Gd", "quadrupole_coupling_size_MHz": 526, "highest_NQR_line_MHz": 290}, "Ge1": {"Vzz_1e21_V_per_m2": 5.88, "asymmetry": 0.97, "isotope": "73Ge", "quadrupole_coupling_size_MHz": 27.9, "highest_NQR_line_MHz": 4.27}, "Ge2": {"Vzz_1e21_V_per_m2": 10.8, "asymmetry": 0.12, "isotope": "73Ge", "quadrupole_coupling_size_MHz": 51.2, "highest_NQR_line_MHz": 8.52}, "Ge3": {"Vzz_1e21_V_per_m2": 9.57, "asymmetry": 0.49, "isotope": "73Ge", "quadrupole_coupling_size_MHz": 45.4, "highest_NQR_line_MHz": 7.41}, "Ge4": {"Vzz_1e21_V_per_m2": -8.92, "asymmetry": 0.4, "isotope": "73Ge", "quadrupole_coupling_size_MHz": 42.3, "highest_NQR_line_MHz": 6.95}, "O1": {"Vzz_1e21_V_per_m2": 10.1, "asymmetry": 0.29, "Vzz_axis": "towards a neighbouring Ge", "isotope": "17O", "quadrupole_coupling_size_MHz": 6.27, "highest_NQR_line_MHz": 1.85}, "O2": {"Vzz_1e21_V_per_m2": 7.42, "asymmetry": 0.3, "Vzz_axis": "towards a neighbouring Ge", "isotope": "17O", "quadrupole_coupling_size_MHz": 4.59, "highest_NQR_line_MHz": 1.35}, "O3": {"Vzz_1e21_V_per_m2": 7.99, "asymmetry": 0.32, "Vzz_axis": "towards a neighbouring Ge", "isotope": "17O", "quadrupole_coupling_size_MHz": 4.95, "highest_NQR_line_MHz": 1.45}, "O4": {"Vzz_1e21_V_per_m2": 8.86, "asymmetry": 0.27, "Vzz_axis": "towards a neighbouring Ge", "isotope": "17O", "quadrupole_coupling_size_MHz": 5.48, "highest_NQR_line_MHz": 1.62}, "O5": {"Vzz_1e21_V_per_m2": 8.58, "asymmetry": 0.05, "Vzz_axis": "towards a neighbouring Ge", "isotope": "17O", "quadrupole_coupling_size_MHz": 5.31, "highest_NQR_line_MHz": 1.59}, "O6": {"Vzz_1e21_V_per_m2": 8.68, "asymmetry": 0.05, "Vzz_axis": "towards a neighbouring Ge", "isotope": "17O", "quadrupole_coupling_size_MHz": 5.37, "highest_NQR_line_MHz": 1.61}, "O7": {"Vzz_1e21_V_per_m2": -8.34, "asymmetry": 0.89, "Vzz_axis": "at 86° to its shortest bond (to Ge)", "isotope": "17O", "quadrupole_coupling_size_MHz": 5.16, "highest_NQR_line_MHz": 1.39}, "O8": {"Vzz_1e21_V_per_m2": 9.73, "asymmetry": 0.36, "Vzz_axis": "towards a neighbouring Ge", "isotope": "17O", "quadrupole_coupling_size_MHz": 6.03, "highest_NQR_line_MHz": 1.77}, "O9": {"Vzz_1e21_V_per_m2": 8.99, "asymmetry": 0.39, "Vzz_axis": "towards a neighbouring Ge", "isotope": "17O", "quadrupole_coupling_size_MHz": 5.57, "highest_NQR_line_MHz": 1.62}, "O10": {"Vzz_1e21_V_per_m2": 8.57, "asymmetry": 0.83, "Vzz_axis": "at 27° to its shortest bond (to Ge)", "isotope": "17O", "quadrupole_coupling_size_MHz": 5.3, "highest_NQR_line_MHz": 1.44}, "O11": {"Vzz_1e21_V_per_m2": 9.34, "asymmetry": 0.37, "Vzz_axis": "towards a neighbouring Ge", "isotope": "17O", "quadrupole_coupling_size_MHz": 5.78, "highest_NQR_line_MHz": 1.69}, "O12": {"Vzz_1e21_V_per_m2": 6.29, "asymmetry": 0.22, "Vzz_axis": "towards a neighbouring Ge", "isotope": "17O", "quadrupole_coupling_size_MHz": 3.89, "highest_NQR_line_MHz": 1.16}, "O13": {"Vzz_1e21_V_per_m2": 7.46, "asymmetry": 0.28, "Vzz_axis": "towards a neighbouring Ge", "isotope": "17O", "quadrupole_coupling_size_MHz": 4.62, "highest_NQR_line_MHz": 1.36}, "O14": {"Vzz_1e21_V_per_m2": 8.73, "asymmetry": 0.27, "Vzz_axis": "towards a neighbouring Ge", "isotope": "17O", "quadrupole_coupling_size_MHz": 5.41, "highest_NQR_line_MHz": 1.6}}}, "structure": {"cell": {"a": 6.749, "b": 6.846, "c": 6.899, "alpha": 64.54, "beta": 86.8, "gamma": 87.49}, "sites": [["Gd", "1a", 0, 0, 0], ["Gd", "1a", 0.0619, 0.5107, 0.4908], ["Gd", "1a", 0.3028, 0.9784, 0.4982], ["Gd", "1a", 0.5803, 0.4293, 0.8476], ["Ge", "1a", 0.1137, 0.4714, 0.9784], ["Ge", "1a", 0.4708, 0.8707, 0.0381], ["Ge", "1a", 0.5661, 0.4263, 0.353], ["Ge", "1a", 0.8062, 0.9903, 0.5044], ["O", "1a", 0.0229, 0.6132, 0.1231], ["O", "1a", 0.2539, 0.6055, 0.7328], ["O", "1a", 0.2586, 0.2361, 0.1087], ["O", "1a", 0.2902, 0.9591, 0.8509], ["O", "1a", 0.3412, 0.3245, 0.4805], ["O", "1a", 0.3596, 0.7835, 0.2957], ["O", "1a", 0.5656, 0.6052, 0.0761], ["O", "1a", 0.62, 0.8194, 0.6553], ["O", "1a", 0.6606, 0.054, 0.9663], ["O", "1a", 0.6686, 0.2043, 0.3033], ["O", "1a", 0.7151, 0.4824, 0.5148], ["O", "1a", 0.9253, 0.3816, 0.8667], ["O", "1a", 0.9734, 0.8768, 0.373], ["O", "1a", 0.978, 0.0956, 0.6153]], "relaxed_in": "r²SCAN", "starting_structure": "a calculated one from the Open Quantum Materials Database"}, "ground_state": {"method": "r²SCAN", "program": "dft", "energy_above_hull_meV_per_atom": 15, "magnetic_order": "ferrimagnetic", "kind_of_order_is_decided_in_this_method": false}, "notes_on_the_results": {"notes": ["By Löwdin's projections, O1's p orbital along the axis of Vzz holds 1.52 electrons, and the two across it 1.76 each on average; O11's p orbital along the axis of Vzz holds 1.53 electrons, and the two across it 1.75 each on average; O8's p orbital along the axis of Vzz holds 1.52 electrons, and the two across it 1.76 each on average. These counts move charge from anions to cations, so they compare only between sites with like neighbours, and to about 0.03 electron. In our tests such counts followed large changes of a gradient, but not always those of about 10%.", "Where the asymmetry is near 1, Vzz's sign and axis say little.", "The remaining notes are on the crystal's structure and ground state.", "The crystal lies 15 meV per atom above another structure of this formula, one from OQMD in space group P4_12_12.", "The magnetic order is undecided, since the lowest states are too close to rank with confidence. Its opposed Gd moments are equal, as in an antiferromagnet, and it counts as ferrimagnetic only because no symmetry relates their sites."]}, "run_times": {"this_property": ["r²SCAN single point with electric field gradients (22 atoms, 180 k-points, spin-polarised): 2.6 min on 16 vCPUs (AMD EPYC).", "r²SCAN single point (22 atoms, 180 k-points, spin-polarised): 3.4 min on 16 vCPUs (AMD EPYC).", "Together these used 95 vCPU-minutes."]}}